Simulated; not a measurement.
{"formula": "WOF4", "space_group": "I4", "property": "point defect", "of": {"defect": "S on F's site"}, "method": {"name": "r²SCAN+rVV10 supercell at one k-point, searched from several starting structures in PBEsol, corrected for its size, and set against HSE06's band edges", "program": "VASP 6.6.1, with our DFT code for the band edges and the permittivity, and pydefect 0.10.1 for the correction", "known_error": "Twenty-four acceptors' levels were 0.26 eV from measured ones on average, and mostly too deep; formation energies were 0.5 eV off for Schottky and Frenkel pairs, nearly all in halides, and a like calculation of neutral oxygen vacancies was 0.8 eV off."}, "notes": ["Charges from +3 to −1 were calculated, in a supercell of 60 atoms whose images lie 9.8 Å apart. There, at one mean-value k-point, away from Γ, VASP relaxed 16 defect structures with PBEsol, and then, with r²SCAN+rVV10, the best at each charge that the defect held. A relaxation stops, often at its first step in the second functional, once it is predicted to gain under 4 meV more in the first or 8 meV in the second, and that gain is counted. One that runs out of steps may have up to 50 meV left. The size correction (after Kumagai and Oba) uses a static permittivity of 4.0 to 5.6 by axis.", "The remaining notes are on the crystal's structure and ground state.", "In a wide-gap oxide of Ti, V, Nb, Ta, Mo or W, the gap in r²SCAN+rVV10 is typically 0 to 15% below the measured edge of absorption, by our tests.", "With spin–orbit coupling a gap in r²SCAN+rVV10 is usually too narrow, so it needn't be nearer the real one than the gap without."], "caution": "Some of these results are doubtful; see the notes after them.", "structure": {"cell": {"a": 6.317, "c": 3.955}, "sites": [["W", "2a", 0, 0, 0], ["O", "2a", 0, 0, 0.4346], ["F", "8c", 0.0857, 0.2746, 0.9186]], "relaxed_in": "r²SCAN+rVV10", "starting_structure": "a calculated one from the Materials Project"}, "values": {"stable_charges": null, "transition_levels": null, "formation_energy_with_fermi_level_at_valence_band_top_eV": null, "formation_energy_with_fermi_level_in_mid_gap_eV": null}, "ground_state": {"method": "r²SCAN+rVV10", "program": "our DFT code", "energy_above_hull_meV_per_atom": 0, "magnetic_order": "none"}, "notes_on_the_results": {"notes": ["The band edges are HSE06's, by our DFT code, 6.3 eV apart. Aligned by the mean electrostatic potential, HSE06's valence-band top lies 0.89 eV below r²SCAN+rVV10's, and its conduction-band bottom 0.50 eV above r²SCAN+rVV10's, whose gap is 4.89 eV with the supercell's settings. These values leave out spin–orbit coupling, which narrows the ground state's gap by 0.13 eV. Unless it is said below, a deep level stays put while those edges move, so its depth changes by that edge's shift.", "The defect's levels aren't settled, since the perfect crystal itself may gain by the distortion that the defect sets off.", "What follows is what came out all the same, and none of it is settled. As the Fermi level rises through the gap, the defect's charge goes from +3 to +2, then +1, then 0, then −1. (+3/+2) lies 2.33 eV above the valence-band top and 3.95 eV below the conduction-band bottom. (+2/+1) lies 2.97 eV above the valence-band top and 3.31 eV below the conduction-band bottom. (+1/0) lies 3.36 eV above the valence-band top and 2.92 eV below the conduction-band bottom. (0/−1) lies 4.65 eV above the valence-band top and 1.63 eV below the conduction-band bottom.", "At a charge of −1, it has 1 W at 2.13 Å, where F had 1 W at 1.85 Å. At a charge of 0, with one unpaired electron and 70% of the atoms' spin on one S, it has 1 W at 2.25 Å, where F had 1 W at 1.85 Å, and lies 0.3 Å off the site. At a charge of +1, it has 1 O at 1.66 Å, where F had 1 W at 1.85 Å (of which 1 W is now 2.30 Å away), and lies 0.8 Å off the site. At a charge of +2, with one unpaired electron and 60% of the atoms' spin on one S, it has 1 O at 1.58 Å, where F had 1 W at 1.85 Å (of which 1 W is now 2.42 Å away), and lies 1.1 Å off the site. At a charge of +3, it has 1 O at 1.53 Å and 1 F at 1.74 Å, where F had 1 W at 1.85 Å (of which 1 W is now 2.50 Å away), and lies 1.4 Å off the site, and 2 W atoms have moved 0.6 to 0.7 Å off their sites.", "Formation energy, not settled: 1.98 eV with the Fermi level in mid-gap (−6.46 eV at the valence-band top and 0.57 eV at the conduction-band bottom), under the conditions of growth that favour the defect most, with chemical potentials, counted from the elements at 0 K, of 0.00 eV for S and −2.97 eV for F, in equilibrium with elemental S, solid WO₂F₂ from the Materials Project and solid WS₂ from the Materials Project. Where the energy is below zero, the defect would form until it had moved the Fermi level.", "At a charge of −1 the defect can capture a hole from the valence-band top, which frees 4.65 eV. Its luminescence isn't settled, since its levels aren't, so these numbers are only for information. The atoms then move, by 2.8 amu^½ Å in mass-weighted distance, and give 0.90 eV to phonons, so the emission peaks at 3.74 eV. Of that relaxation, 0.30 eV is the correction for the cell's size, mostly for the ions' polarisation beyond it. The motion and its forces are only those within the cell. By the forces that set off that motion, the phonons' mean energy is 65 meV, and so the Huang–Rhys factor is 14. That makes the band 0.57 eV wide at half its height in the cold, and 0.62 eV at 300 K. The two states' parabolas cross 3.9 eV up, which is the classical barrier to capture without light. Any error in HSE06's gap passes into these energies.", "At a charge of +3 at least one starting structure didn't settle, or rearranged the whole cell, and is left out.", "No charge more positive than +3 was calculated, though it may reach one, so a level may be missing, and the formation energy too high. Only the nearest neighbours are listed, so longer bonds may be left out."]}, "run_times": {"this_property": ["Our DFT code, r²SCAN single point, 2 runs (6 atoms): 5 s (108 k-points) and 9 s (500 k-points) on 4 vCPUs (AMD EPYC).", "Our DFT code, r²SCAN single point with band energies, 3 runs (6 atoms, 108 k-points): from 6 s (bands at 59 k-points) to 10 s (bands at 113 k-points) on 4 vCPUs (AMD EPYC), summing to 22 s.", "Our DFT code, HSE06 single point with band energies (6 atoms, 81 k-points, bands at 5 k-points): 18 s on 16 vCPUs (AMD EPYC).", "Our DFT code, r²SCAN single point with band energies (6 atoms, 360 k-points, bands at 4 k-points): 7 s on 4 vCPUs (AMD EPYC).", "Our DFT code, r²SCAN DFPT Γ-point phonons, permittivity and Born charges with their ground state (6 atoms, 108 k-points, further k-points of its own for the field's response): 46 s on 4 vCPUs (Intel Xeon Platinum 8223CL).", "pydefect, finite-size charge corrections, 18 runs: 2 to 4 s each on 4 vCPUs (Intel Xeon), summing to 42 s.", "Its runs, timed or not, include those on the perfect crystal, and any on an element, but not those behind its hull of competing phases."]}}